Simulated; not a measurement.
{"conductor": "IrAl (CsCl type)", "boundary": "Σ41 (443)[1-10] symmetric tilt boundary", "disorientation_deg": 55.9, "series": ["The resistance of grain boundaries in IrAl (CsCl type): symmetric tilt about [1-10]", "The resistance of the Σ41 (443)[1-10] symmetric tilt boundary in cubic conductors"], "method": "Landauer transmission at zero bias between two semi-infinite perfect crystals, from plane-wave PAW DFT in our DFT code, in r²SCAN, PBEsol, LAK (the meta-GGA of Lebeda, Aschebrock and Kümmel) and PBEsol+SOC (with spin–orbit coupling), all on one structure. The junction's potential comes from a slab of 230 atoms, with about 15 Å or more of each crystal, k-points that span 57 Å or more, Fermi–Dirac occupations at 300 K and no search for lower electronic states. Each crystal's potential comes from a bulk run of its own. The plane waves fade out smoothly around 570 eV in r²SCAN, 330 eV in PBEsol, 570 eV in LAK and 330 eV in PBEsol+SOC. The conductance per area, G, is averaged over the electrons' energies at 300 K, with the atoms at rest, and is summed over 893 inequivalent k-points in r²SCAN, which the program refined. With G₁ and G₂ the perfect crystals' ballistic conductances, the specific resistance is 1/G − (1/G₁ + 1/G₂)/2, a formula that takes the arriving electrons' directions to be randomised. 1 fΩ m² is 10⁻¹⁵ Ω m². In r²SCAN, PBEsol, LAK and PBEsol+SOC we left out the program's second self-consistent run, at 300 K and on refined k-points.", "structure_found_by": "The clean boundary is flat, ordered and at 0 K. 4,527 trials on interatomic potentials, ranked by the learned potential PET-MAD, proposed its forms, at the crystal's own composition. r²SCAN relaxed the best in a periodic bicrystal, whose boundaries are about 12 Å apart, and this is the lowest that ended soundly, or the simplest that ties with it. It was then set between two perfect crystals at r²SCAN's lattice, which were held at the offset of that bicrystal's grains, and r²SCAN relaxed the 24 Å between them again, in a slab with about 7 Å or more of each.", "tests": "On 15 ordered grain boundaries in 11 conductors, 25 Å of each crystal in the slab changed the resistance by at most 0.5%. Relaxing a region about 10 Å thicker around each of those boundaries changed its resistance by at most 2%. As a second code, SIESTA with TBtrans repeated 200 of our smaller ordered boundaries in PBEsol, on the same structures and by the same formula. Of those, 95 had a guest, and 183 were drawn at random. It gave no result on 2 more. Our DFT code's whole resistance differed from SIESTA's by a median 1.3%, and by at most 20%.", "lab_check": "We found no usable measurement of the resistance of a boundary or fault in such a compound. On elemental metals' clean boundaries this method missed its lab check, as in earlier studies, since real polycrystals resisted up to several times as much.", "doubts": ["Some of these results are doubtful; see the notes after them."], "results": {"r²SCAN": {"specific_resistance_fOhm_m2": 8.42, "conductance_per_fOhm_m2": 0.08587, "perfect_crystal's_ballistic_conductance_per_fOhm_m2": 0.31, "percent_of_channels_reflected": 72.3, "program's_estimate_of_the_k_sum's_error_in_the_conductance_percent": 0.8}, "PBEsol": {"specific_resistance_fOhm_m2": 7.69, "conductance_per_fOhm_m2": 0.09295, "perfect_crystal's_ballistic_conductance_per_fOhm_m2": 0.326, "percent_of_channels_reflected": 71.5, "program's_estimate_of_the_k_sum's_error_in_the_conductance_percent": 0.8}, "LAK": {"specific_resistance_fOhm_m2": 10.3, "conductance_per_fOhm_m2": 0.07201, "perfect_crystal's_ballistic_conductance_per_fOhm_m2": 0.282, "percent_of_channels_reflected": 74.5, "program's_estimate_of_the_k_sum's_error_in_the_conductance_percent": 0.8}, "PBEsol+SOC": {"specific_resistance_fOhm_m2": 9.13, "conductance_per_fOhm_m2": 0.08076, "perfect_crystal's_ballistic_conductance_per_fOhm_m2": 0.307, "percent_of_channels_reflected": 73.7, "program's_estimate_of_the_k_sum's_error_in_the_conductance_percent": 0.8}}, "range_across_methods_as_percent_of_their_mean": 29.8, "resistivity_that_one_such_boundary_across_a_line_every_10_nm_would_add_uOhm_cm": {"r²SCAN": 84.2, "PBEsol": 76.9, "LAK": 103, "PBEsol+SOC": 91.3}, "copper_calculated_likewise": {"boundary": "Σ5 (210)[001] symmetric tilt boundary", "specific_resistance_fOhm_m2": {"r²SCAN": 0.142, "PBEsol": 0.14, "LAK": 0.146}, "this_boundary's_over_that": {"r²SCAN": 59, "PBEsol": 55, "LAK": 71}}, "the_boundary": {"about": "In r²SCAN, for the clean boundary in the periodic bicrystal. A bond joins unlike atoms within 3.24 Å. An atom is disturbed if its neighbours lie, as a root mean square, over a tenth of the shortest bond from their places in either grain. The grains are distorted even in their middles, so the bicrystal's two boundaries interact. ", "lattice_constants_A": [2.994, 2.994, 2.994], "energy_J_m2": 1.475, "excess_volume_A3_per_A2": 0.53, "repeat's_area_A2": 57.4, "the_boundary's_plane_is": "no mirror or glide plane", "disturbed_atoms_per_nm2": 40.1, "net_bonds_missing_per_nm2": 17.4, "shortest_distances_A": {"bicrystal": {"Al–Al": 2.43, "Al–Ir": 2.39, "Ir–Ir": 2.67}, "bulk": {"Al–Al": 2.99, "Al–Ir": 2.59, "Ir–Ir": 2.99}}}, "its_electrons": {"method": "r²SCAN", "percent_reflected_at_0.15_eV_below_the_Fermi_level_at_it_and_0.15_eV_above": [69, 73, 76], "least_and_most_Bader_charge_e": {"between_the_crystals": {"Ir": [-2.72, -1.88], "Al": [2.1, 2.34]}, "in_the_lower_crystal": {"Ir": -2.33, "Al": 2.33}}}, "structure": {"repeat_in_the_plane_A": [[4.2336, 0.0, 0.0], [-2.1168, 13.5541, 0.0]], "lower_crystal": {"fills_the_heights_below_A": 0.105, "vectors_A": [[4.2336, 0.0, 0.0], [2.1168, 13.5541, 0.0], [2.1168, 3.6365, 0.4675]], "atoms_A": [["Ir", 1.058, 13.265, 3.494], ["Al", 1.058, 12.935, 6.066]]}, "atoms_between_A": [["Ir", 1.058, 1.373, 0.229], ["Al", -1.058, 9.959, 0.439], ["Ir", 3.175, 5.003, 0.696], ["Al", 3.175, 0.052, 0.905], ["Ir", 1.058, 8.637, 1.152], ["Al", 1.058, 3.685, 1.394], ["Ir", -1.058, 12.279, 1.609], ["Al", -1.058, 7.312, 1.855], ["Ir", 3.175, 2.368, 2.094], ["Al", 1.058, 10.956, 2.31], ["Ir", 1.058, 5.993, 2.563], ["Al", 1.058, 1.049, 2.785], ["Ir", -1.058, 9.629, 3.001], ["Al", 3.175, 4.672, 3.286], ["Ir", 1.058, 13.276, 3.46], ["Al", 1.058, 8.304, 3.725], ["Ir", 1.058, 3.358, 3.966], ["Al", -1.058, 11.955, 4.166], ["Ir", -1.058, 6.985, 4.418], ["Al", 3.175, 2.041, 4.688], ["Ir", 1.058, 10.625, 4.851], ["Al", 1.058, 5.654, 5.176], ["Ir", 1.058, 0.713, 5.316], ["Al", -1.058, 9.306, 5.568], ["Ir", 3.175, 4.345, 5.845], ["Al", 1.058, 12.962, 6.037], ["Ir", 1.058, 7.981, 6.27], ["Al", 1.058, 3.024, 6.593], ["Ir", -1.058, 11.631, 6.682], ["Al", 3.175, 6.64, 7.003], ["Ir", 3.175, 1.703, 7.188], ["Al", 1.058, 10.331, 7.447], ["Ir", 1.058, 5.322, 7.725], ["Al", 1.058, 0.408, 7.905], ["Ir", -1.058, 8.99, 8.08], ["Ir", 1.058, 12.631, 8.528], ["Al", 3.175, 3.952, 8.571], ["Al", 1.058, 7.652, 8.869], ["Ir", 1.058, 2.656, 9.113], ["Al", -1.058, 11.358, 9.263], ["Ir", 3.175, 6.306, 9.515], ["Ir", 1.058, 10.009, 9.928], ["Ir", 1.058, 0.135, 10.377], ["Al", 3.175, 1.682, 10.438], ["Al", 1.058, 4.841, 10.512], ["Al", -1.058, 8.733, 10.627], ["Al", 1.058, 12.377, 11.134], ["Ir", 1.058, 7.42, 11.341], ["Ir", -1.058, 11.058, 11.73], ["Al", 3.175, 6.179, 11.913], ["Ir", 1.058, 2.377, 11.969], ["Al", 3.175, 3.526, 12.706], ["Al", -1.058, 13.452, 12.976], ["Al", 1.058, 9.932, 12.986], ["Ir", -1.058, 8.509, 13.095], ["Ir", 1.058, 5.083, 13.257], ["Ir", 3.175, 1.237, 13.855], ["Al", 3.175, 6.311, 14.344], ["Ir", -1.058, 11.13, 14.412], ["Al", 1.058, 2.642, 14.459], ["Al", 1.058, 12.442, 14.829], ["Ir", 1.058, 7.607, 14.898], ["Ir", 3.175, 3.968, 15.268], ["Al", -1.058, 8.919, 15.566], ["Ir", 1.058, 0.277, 15.678], ["Al", 1.058, 5.285, 15.913], ["Ir", 1.058, 10.221, 16.282], ["Al", 3.175, 1.592, 16.334], ["Ir", 3.175, 6.584, 16.784], ["Al", -1.058, 11.548, 16.875], ["Ir", 1.058, 2.945, 17.089], ["Al", 1.058, 7.92, 17.377], ["Ir", 1.058, 12.875, 17.579], ["Al", 3.175, 4.252, 17.82], ["Ir", -1.058, 9.222, 18.136], ["Al", 1.058, 0.628, 18.226], ["Ir", 1.058, 5.578, 18.557], ["Al", 1.058, 10.559, 18.754], ["Ir", 3.175, 1.952, 18.97], ["Al", -1.058, 6.909, 19.279], ["Ir", -1.058, 11.879, 19.466], ["Al", 1.058, 3.264, 19.664], ["Ir", 1.058, 8.231, 19.97], ["Al", 1.058, 13.195, 20.128], ["Ir", 3.175, 4.583, 20.404], ["Al", -1.058, 9.562, 20.648], ["Ir", 1.058, 0.96, 20.845], ["Al", 1.058, 5.908, 21.1], ["Ir", 1.058, 10.883, 21.338], ["Al", 3.175, 2.273, 21.544], ["Ir", -1.058, 7.233, 21.821], ["Al", -1.058, 12.205, 22.026], ["Ir", 1.058, 3.595, 22.256], ["Al", 1.058, 8.562, 22.509], ["Ir", 1.058, 13.522, 22.719], ["Al", 3.175, 4.914, 22.967], ["Ir", -1.058, 9.883, 23.201], ["Al", 1.058, 1.285, 23.432], ["Ir", 1.058, 6.24, 23.666], ["Al", 1.058, 11.209, 23.91], ["Ir", 3.175, 2.606, 24.117], ["Al", -1.058, 7.563, 24.382]], "upper_crystal": {"fills_the_heights_above_A": 24.478, "vectors_A": [[-4.2336, 0.0, 0.0], [-2.1168, -13.5541, 0.0], [-2.1168, -3.6365, 0.4675]], "atoms_A": [["Ir", 1.058, 0.289, 15.712], ["Al", 1.058, 0.62, 18.283]]}}, "notes_on_the_results": {"doubts": ["The bicrystal in which it was searched was distorted even in its grains' middles, so thicker grains may have another form.", "In r²SCAN, PBEsol, LAK and PBEsol+SOC: a crystal's potential in the slab strays from its bulk's by over 0.15 eV somewhere, so the slab may be too short.", "In the transmission's longer slab r²SCAN leaves a force of 0.20 eV/Å on a relaxed atom."]}, "run_times": ["r²SCAN relaxation between two leads, in our DFT code (162 atoms): 170 s on 32 vCPUs (AMD EPYC).", "r²SCAN transmission in our DFT code (230 atoms): 18,726 s on 32 vCPUs (AMD EPYC 9755).", "PBEsol transmission in our DFT code (230 atoms): 8,779 s on 32 vCPUs (AMD EPYC 9755).", "LAK transmission in our DFT code (230 atoms): 22,375 s on 32 vCPUs (Intel Xeon).", "PBEsol+SOC transmission in our DFT code (230 atoms): 2,739 s on one H100."]}